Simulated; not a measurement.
{"formula": "Al2Se3", "space_group": "Cc", "property": "point defect", "of": {"defect": "F on Se's site", "site": ["Se", "4a", 0.1352, 0.4152, 0.3644]}, "method": {"name": "HSE06 supercell at one k-point, with the atoms held where r²SCAN+rVV10 left them after a search in PBEsol, and corrected for its size", "program": "VASP 6.6.1, with our DFT code for the band gap and the permittivities, and pydefect 0.10.1 for the correction"}, "notes": ["Charges from +1 to −1 were calculated, in a supercell of 50 atoms whose images lie 10.8 Å apart. There, at one mean-value k-point, away from Γ, VASP relaxed 13 defect structures with PBEsol, and then, with r²SCAN+rVV10, the best at each charge that the defect held. A relaxation stops, often at its first step in the second functional, once it is predicted to gain under 4 meV more in the first or 8 meV in the second, and that gain is counted. One that runs out of steps may have up to 50 meV left. The size correction (after Kumagai and Oba) uses a static permittivity of 7.6 to 8.9 by axis. Of three sites it is on the one that is lowest at a charge of +1, by 1.58 and 1.58 eV in PBEsol. Its other charges were started only there, and on another site its levels may differ.", "Only the nearest neighbours are listed, so longer bonds may be left out.", "The remaining notes are on the crystal's structure and ground state.", "A crystal with this formula and space group has been made, but this one began from another, predicted structure, and needn't have the same arrangement of atoms.", "The gap in r²SCAN+rVV10 is typically 20 to 30% too narrow, by our tests."], "caution": "Some of these results are doubtful; see the notes after them.", "values": {"host_band_gap_eV": 2.97, "stable_charges": [1, -1], "transition_levels": [{"charges": "+1/-1", "above_valence_band_eV": 2.09, "below_conduction_band_eV": 0.88}]}, "structure": {"cell": {"a": 6.68, "b": 11.725, "c": 6.656, "beta": 108.64}, "sites": [["Al", "4a", 0, 0.0847, 0], ["Al", "4a", 0.0314, 0.2525, 0.5026], ["Se", "4a", 0.1352, 0.4152, 0.3644], ["Se", "4a", 0.1457, 0.2542, 0.8877], ["Se", "4a", 0.1586, 0.0792, 0.3837]], "relaxed_in": "r²SCAN+rVV10", "starting_structure": "a calculated one from the Alexandria database"}, "ground_state": {"method": "r²SCAN+rVV10", "program": "our DFT code", "energy_above_hull_meV_per_atom": 5, "magnetic_order": "none"}, "notes_on_the_results": {"notes": ["VASP then ran HSE06 on four of the defect's structures and on the perfect cell, with the atoms held. Those are the states that were stable in r²SCAN or might become so, and the hybrid hasn't tested any other charge. The valence-band top is the perfect cell's highest level, moved by r²SCAN's step from its k-point to the true top, and the gap of 3.0 eV is HSE06's by our DFT code.", "As the Fermi level rises through the gap, the defect's charge goes from +1 to −1. (+1/−1) lies 2.09 eV above the valence-band top and 0.88 eV below the conduction-band bottom. It takes more than one electron at once (negative U), and there the charge 0 lies 0.32 eV higher.", "Counting from the valence-band top, the study from r²SCAN+rVV10's energies, in the same gap, has (+1/−1) at 2.07 eV.", "At a charge of +1, it has 2 Al at 1.84 Å, where Se had 2 Al at 2.31 Å, and lies 1.0 Å off the site. At a charge of −1, it has 1 Al at 1.69 Å, where Se had 2 Al at 2.31 Å (of which 1 Al is now 3.07 Å away), and lies 1.2 Å off the site.", "HSE06 often makes so wide a gap too narrow, by a few tenths of an eV or, in the widest, by over 2 eV, so levels may lie further from one edge or both than is given, and one just inside the true gap may be missed.", "The remaining notes are on the crystal's structure and ground state.", "The crystal lies 5 meV per atom above another structure of this formula, one built by analogy with a form of GaCrSe₃, in space group Pnma."], "on_the_method": {"known_error": "Twenty donors' levels were 0.13 eV from measured ones on average, but the eight deeper than 0.1 eV were 0.3 off and the worst 1.2."}}, "run_times": {"this_property": ["Our DFT code, r²SCAN single point, 2 runs (10 atoms): 12 s (36 k-points) and 28 s (180 k-points) on 4 vCPUs (AMD EPYC).", "Our DFT code, r²SCAN single point with band energies (10 atoms, 36 k-points, bands at 97 k-points): 10 s on 16 vCPUs (AMD EPYC).", "Our DFT code, r²SCAN single point with band energies, 2 runs (10 atoms): 12 s (36 k-points, bands at 11 k-points) and 21 s (80 k-points, bands at 4 k-points) on 4 vCPUs.", "Our DFT code, HSE06 single point (10 atoms, 36 k-points): 47 s on 16 vCPUs (Intel Xeon).", "Our DFT code, r²SCAN DFPT Γ-point phonons, permittivity and Born charges with their ground state (10 atoms, 4×4×4 k-mesh, further k-points of its own for the field's response): 72 s on 16 vCPUs (Intel Xeon).", "pydefect, finite-size charge corrections, 17 runs: 2 to 4 s each on 4 vCPUs (AMD EPYC), summing to 42 s.", "Its runs, timed or not, include those on the perfect crystal, and the semilocal search for the defect's structures."]}}